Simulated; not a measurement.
{"formula": "LaMgZn2", "space_group": "P6_3/mmc", "property": "plasma frequency and Fermi velocity", "method": {"name": "r²SCAN", "program": "The DFT code and BoltzTraP2 26.3.1", "known_error": "In our tests on 28 metals, its plasma frequencies missed the measured ones by 13% in the median and were mostly too high, most of all in the magnets Fe and FeSn, at 1.7 and 2.6 times the measured."}, "notes": ["BoltzTraP2 interpolated the bands from 11154 irreducible k-points. The sums over the Fermi surface are at 300 K, without spin–orbit coupling. The plasma frequency is Drude's, unscreened. All electrons are taken to have one mean free path λ, which isn't calculated. Correlations that make electrons heavier are left out."], "values": {"plasma_frequency_eV": 3.35, "rms_fermi_velocity_1e5_m_per_s": 5.33, "resistivity_times_mean_free_path_1e-16_ohm_m2": 25.0, "lowest_plasma_frequency_eV": 2.44, "highest_plasma_frequency_eV": 4.67, "resistivity_times_mean_free_path_along_best_axis_1e-16_ohm_m2": 13.7, "resistivity_times_mean_free_path_along_worst_axis_1e-16_ohm_m2": 42.6}, "structure": {"cell": {"a": 4.869, "c": 8.751}, "sites": [["La", "2c", "1/3", "2/3", 0.25], ["Mg", "2a", 0, 0, 0], ["Zn", "4f", "1/3", "2/3", 0.5983]], "relaxed_in": "r²SCAN", "starting_structure": "a calculated one from the Open Quantum Materials Database"}, "ground_state": {"method": "r²SCAN", "program": "dft", "energy_above_hull_meV_per_atom": 0, "magnetic_order": "none"}, "notes_on_the_results": {"notes": ["The plasma frequency is 2.44 eV in the ab plane and 4.67 along c, with a root mean square of 3.35. On their own k-mesh, these sums have 0.34 states per eV and atom at the Fermi level.", "The resistivity times λ is 42.6 × 10⁻¹⁶ Ω m² in the ab plane and 13.7 along c, with a harmonic mean of 25.0."]}, "run_times": {"this_property": ["r²SCAN single point with band energies, 2 runs (8 atoms, 320 k-points): 13 s (bands at 56 k-points) and 20 s (bands at 120 k-points) on 4 vCPUs (AMD EPYC).", "r²SCAN single point with band energies, 15 runs (8 atoms, 320 k-points): from 9 s (bands at 240 k-points) to 52 s (bands at 2,789 k-points) on 16 vCPUs (AMD EPYC), summing to 6.0 min.", "BoltzTraP2, band interpolation and Boltzmann transport, 5 runs (8 atoms, 5 bands): from 5 s (56 irreducible k-points) to 22 s (1,463 irreducible k-points) on 4 vCPUs (AMD EPYC), summing to 48 s.", "BoltzTraP2, band interpolation and Boltzmann transport, 2 runs (8 atoms, 5 bands): 1.8 min (4,176 irreducible k-points) and 16 min (11,154 irreducible k-points) on 32 vCPUs (AMD EPYC).", "Together these used 11 vCPU-hours."]}}